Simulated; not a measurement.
{"formula": "Mn2SiO4", "space_group": "Pnma", "property": "an error bar on a formation energy", "method": {"name": "BEEF-vdW's ensemble, starting from the crystal as relaxed in r²SCAN+U (U = 1.7 eV on Mn)", "program": "VASP 6.6.1", "settings": {"compare": "elements"}, "run_in": "BEEF-vdW", "as_run": ["Energies in BEEF-vdW, by VASP. Each spread is one standard deviation over its ensemble of functionals, with the structures and densities held.", "The crystal was relaxed again in BEEF-vdW, from its ground state's magnetic order, and its volume grew by 3.4%."], "by_quantity": ["formation energy: BEEF-vdW, with its ensemble's spread"], "in_general": "The crystal, its elements and competing phases are relaxed in BEEF-vdW, a trained functional with an ensemble of variants (Wellendorff et al., 2012). Of our 124 nonmagnetic compounds, 65% had a measured enthalpy within one spread. BEEF-vdW's formation enthalpies were 0.18 eV per atom too shallow for insulators, 0.12 for carbides, nitrides and borides, and about right for intermetallics. The spread misses errors that all variants share, as in NiO. VASP gives the energies, their parts, forces and stresses, and ASE makes the ensemble's members from the parts. Our own scripts step the structures to their minima, take differences between phases, and work out the members' spread and shares."}, "notes": ["Energies in BEEF-vdW, by VASP. Each spread is one standard deviation over its ensemble of functionals, with the structures and densities held.", "It wasn't set against any competing phase.", "BEEF-vdW is run without the Hubbard U that the ground state had on Mn, so a partly filled shell's gap may shrink or close.", "All the ensemble's functionals are GGAs, so its spread leaves out what a U or exact exchange would do to d or f electrons with moments. Our 124 test compounds had no moments."], "values": {"formation_energy_in_BEEF-vdW_in_eV_per_atom": -2.092, "spread_of_the_formation_energy_over_BEEF-vdW's_ensemble_in_eV_per_atom": 0.285}, "structure": {"cell": {"a": 10.587, "b": 6.272, "c": 4.903}, "sites": [["Mn", "4a", 0, 0, 0], ["Mn", "4c", 0.219, 0.25, 0.4862], ["Si", "4c", 0.4034, 0.25, 0.927], ["O", "4c", 0.0467, 0.25, 0.7104], ["O", "4c", 0.4063, 0.25, 0.2576], ["O", "8d", 0.164, 0.5415, 0.2867]], "relaxed_in": "r²SCAN+U (U = 1.7 eV on Mn)", "starting_structure": "a measured one from the Crystallography Open Database"}, "notes_on_the_results": {"notes": ["The crystal was relaxed again in BEEF-vdW, from its ground state's magnetic order, and its volume grew by 3.4%.", "Formation energy: −2.092 eV per atom, with a spread of 0.285, from α-Mn (space group I-43m, taken as ferrimagnetic, unlike the real metal), Si (space group Fd-3m) and O₂ molecules."], "on_the_method": {"uncertainty_of_the_calculation": {"formation energy": "0.29 eV per atom"}}}, "run_times": {"this_calculation": ["VASP, BEEF-vdW single point, 2 runs (28 atoms, spin-polarised): 1.7 min (18 k-points, light settings) and 4.6 min (72 k-points) on 32 vCPUs (Intel Xeon).", "The learned potential PET-OMat, finite-difference Hessian to precondition DFT's relaxation (28 atoms): 10 s on 4 vCPUs (Intel Xeon).", "VASP, BEEF-vdW relaxation (28 atoms, 18 k-points, spin-polarised, 4 steps): 6.9 min on 32 vCPUs (Intel Xeon).", "VASP, BEEF-vdW single point with its error ensemble, 2 runs (spin-polarised): 4.1 min (28 atoms, 72 k-points) and 30 min (29 atoms, 6×6×6 k-mesh) on 32 vCPUs.", "VASP, BEEF-vdW single point with its error ensemble, 2 runs (2 atoms): 25 s (8×8×8 k-mesh) and 4.4 min (1 k-point, spin-polarised) on 16 vCPUs (AMD EPYC).", "Together these used 27 vCPU-hours."]}}